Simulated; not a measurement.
{"formula": "Ni2ZrSn", "space_group": "Fm-3m", "property": "optical response and colour of a metal", "method": {"name": "r²SCAN", "program": "dft", "known_error": "In our tests on 21 metals, its reflectance near 633 nm missed the measured one by 4 percentage points in the median, but by 19 to 28 in copper, TiN and AuAl₂, and in an earlier test by 38 in VN."}, "notes": ["The spectrum is that of independent particles, without local fields or spin–orbit coupling. The free electrons' damping isn't calculated, but taken as 0.1 eV. The transitions between bands are smeared by 0.1 eV, and their lifetimes, which would smooth peaks and dips, are left out.", "A reflectance is a flat surface's at normal incidence, and the colour is that of its mirror reflection in daylight. They and ε are means over polarisations. The film is free-standing and has that mean ε, and the sunlight is AM1.5G. The sphere is far smaller than the wavelength, and a value for a range is a mean over photon energy.", "The lowest plasmon is taken as the first energy at which ε₁ rises through zero with an ε₂ under 2, or under 5 if that zero is sharp. The strongest peak of energy loss can lie far higher. Over 8 eV ε₁ often grazes zero, so the plasmon can be many eV wide, and another zero could have counted. Its energy hasn't been tested against measurement.", "The remaining notes are on the crystal's structure and ground state.", "A real form can lie above another if it is made at high pressure or temperature. DFT can also misrank two forms, as r²SCAN puts rutile above anatase, and hcp Co above bcc."], "values": {"unscreened_plasma_energy_of_free_electrons_eV": 3.99, "lowest_plasmon_eV": 16.1, "interband_onset_eV": null, "reflectance_percent": {"450 nm": 46, "550 nm": 46, "633 nm": 42, "650 nm": 42}, "permittivity_at_633_nm": {"ε1": 10, "ε2": 14}, "interband_ε2": {"0.5 eV": 19, "0.75 eV": 24, "1 eV": 23, "1.25 eV": 17, "1.5 eV": 14, "2 eV": 14, "3 eV": 15, "5 eV": 11}, "colour_CIELAB": {"L*": 73, "a*": -2, "b*": -1, "C*": 2}, "sunlight_absorbed_by_an_opaque_piece_percent": 52, "daylight_through_a_10_nm_film_percent": 26, "absorption_of_a_small_sphere_in_water_um2_per_um3": {"400 to 700 nm": 10, "700 to 1350 nm": 6.5}, "mean_interband_ε2_from_800_to_2500_nm": 20}, "structure": {"cell": {"a": 6.264}, "sites": [["Ni", "8c", 0.25, 0.25, 0.25], ["Zr", "4a", 0, 0, 0], ["Sn", "4b", 0.5, 0.5, 0.5]], "relaxed_in": "r²SCAN", "starting_structure": "a measured one from the Crystallography Open Database"}, "ground_state": {"method": "r²SCAN", "program": "dft", "energy_above_hull_meV_per_atom": 76, "magnetic_order": "none"}, "notes_on_the_results": {"notes": ["The mean ε₁ first rises through zero at 0.78 eV, but with an ε₂ of 28 that is too damped to count as a plasmon. The lowest zero that is sharp, or has little loss, is the plasmon at 16.10 eV.", "Up to 8 eV, the mean ε₂ of the transitions between bands has local peaks of 25 at 0.8 eV, 18 at 2.6 eV and 24 at 3.8 eV. It is already over 1 at 0.3 eV, the lowest energy that is looked at, so no onset is given. A clear window, in which it stays under 1 just above the plasmon, is looked for only where the plasmon lies under 5 eV.", "The absorption of a small sphere of it in water has no strong, clear peak between 0.5 and 5 eV, but rises to 50 μm² per μm³ by 5 eV. The sphere's plasmon needs ε₁ near −3.5 and a small ε₂.", "The remaining notes are on the crystal's structure and ground state.", "Another structure of this formula, one from Alexandria in space group P6_3/mmc, lies 31 meV per atom below the crystal."]}, "run_times": {"this_property": ["r²SCAN single point with independent-particle optics (4 atoms, 1,024 k-points, 35 empty bands): 2.6 min on 4 vCPUs (Intel Xeon)."]}}